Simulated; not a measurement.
{"formula": "Y2CrB6", "space_group": "Pbam", "property": "electric field gradients and quadrupole couplings", "method": {"name": "r²SCAN", "program": "dft", "known_error": "In our tests on 74 crystals, none a known magnet or with a U, 83 quadrupole couplings lay typically 10% from the measured ones, but small ones can be far off, and in four salts with nearly degenerate d orbitals Fe's Mössbauer splittings were mostly 1.6 to 3 times too large."}, "notes": ["The gradients are for atoms at rest. Vzz is the tensor's principal value of largest size. A coupling is the size of eQVzz/h, for the isotope's tabulated quadrupole moment Q (Stone, IAEA, INDC(NDS)-0833, 2021). A site's number counts its element's sites in the structure's order.", "The remaining notes are on the crystal's structure and ground state.", "r²SCAN puts the magnetic metals Cr, Fe and Co too low in energy beside many of their compounds, so one that has been made can seem unstable, most of all where that element is among its competing phases.", "r²SCAN can give a metal moments that are too large, or that the real one lacks, and can choose the wrong order."], "caution": "Some of these results are doubtful; see the notes after them.", "structure": {"cell": {"a": 9.196, "b": 11.564, "c": 3.603}, "sites": [["Y", "4g", 0.0579, 0.1296, 0], ["Y", "4g", 0.1763, 0.4146, 0], ["Cr", "4g", 0.1391, 0.6795, 0], ["B", "4h", 0.0166, 0.2886, 0.5], ["B", "4h", 0.053, 0.5672, 0.5], ["B", "4h", 0.1048, 0.9705, 0.5], ["B", "4h", 0.1317, 0.8139, 0.5], ["B", "4h", 0.2092, 0.2352, 0.5], ["B", "4h", 0.2531, 0.0817, 0.5]], "relaxed_in": "r²SCAN", "starting_structure": "a guess, made by putting other elements into a known structure and scaling its cell"}, "values": {"sites": {"Y1": {"Vzz_1e21_V_per_m2": -0.84, "asymmetry": 0.68}, "Y2": {"Vzz_1e21_V_per_m2": -2.77, "asymmetry": 0.87}, "Cr": {"Vzz_1e21_V_per_m2": 3.02, "asymmetry": 0.95, "isotope": "53Cr", "quadrupole_coupling_size_MHz": 11.0, "highest_NQR_line_MHz": 6.25}, "B1": {"Vzz_1e21_V_per_m2": 0.33, "asymmetry": 0.74, "Vzz_axis": "along c", "isotope": "11B", "quadrupole_coupling_size_MHz": 0.328, "highest_NQR_line_MHz": 0.178}, "B2": {"Vzz_1e21_V_per_m2": 0.66, "asymmetry": 0.46, "Vzz_axis": "along c", "isotope": "11B", "quadrupole_coupling_size_MHz": 0.645, "highest_NQR_line_MHz": 0.333}, "B3": {"Vzz_1e21_V_per_m2": -0.53, "asymmetry": 0.9, "isotope": "11B", "quadrupole_coupling_size_MHz": 0.519, "highest_NQR_line_MHz": 0.293}, "B4": {"Vzz_1e21_V_per_m2": 0.75, "asymmetry": 0.82, "Vzz_axis": "along c", "isotope": "11B", "quadrupole_coupling_size_MHz": 0.731, "highest_NQR_line_MHz": 0.405}, "B5": {"Vzz_1e21_V_per_m2": -0.66, "asymmetry": 0.83, "Vzz_axis": "towards a neighbouring B", "isotope": "11B", "quadrupole_coupling_size_MHz": 0.651, "highest_NQR_line_MHz": 0.361}, "B6": {"Vzz_1e21_V_per_m2": 0.36, "asymmetry": 0.74, "Vzz_axis": "along c", "isotope": "11B", "quadrupole_coupling_size_MHz": 0.352, "highest_NQR_line_MHz": 0.192}}}, "ground_state": {"method": "r²SCAN", "program": "dft", "energy_above_hull_meV_per_atom": 35, "magnetic_order": "antiferromagnetic", "kind_of_order_is_decided_in_this_method": false}, "notes_on_the_results": {"notes": ["By Löwdin's projections, B2's p orbital along the axis of Vzz holds 0.87 electrons, and the two across it 0.86 each on average; B4's p orbital along the axis of Vzz holds 0.86 electrons, and the two across it 0.87 each on average; B5's p orbital along the axis of Vzz holds 0.88 electrons, and the two across it 0.86 each on average. These counts move charge from anions to cations, so they compare only between sites with like neighbours, and to about 0.03 electron. In our tests an imbalance of under 0.2 electron followed the gradient poorly.", "At Y1, Y2 and Cr, a coarser mesh of k-points may change the gradient by up to a quarter, or by 0.04 × 10²¹ V/m² where it is small.", "The gradients are those of the magnetic state, whose order, uneven filling of the orbitals or slight distortion can give a site a gradient or an asymmetry that the structure's symmetry forbids. Where it makes a site's atoms differ, the largest is given. Vzz runs from +0.63 to +0.66 at B2, from −0.53 to +0.50 at B3, from +0.33 to +0.36 at B6, from −0.84 to +0.66 at Y1 and from −3.01 to +3.02 at Cr. An NQR line leaves out the hyperfine field of that order, which would split it.", "Where the asymmetry is near 1, Vzz's sign and axis say little.", "The remaining notes are on the crystal's structure and ground state.", "The magnetic order is undecided, since the lowest states are too close to rank with confidence."]}, "run_times": {"this_property": ["r²SCAN single point with electric field gradients, 2 runs (72 atoms, spin-polarised): 3.3 min (72 k-points) and 3.8 min (126 k-points) on 16 vCPUs (Intel Xeon).", "r²SCAN single point (72 atoms, 126 k-points, spin-polarised): 2.4 min on 16 vCPUs (AMD EPYC).", "Together these used 2.5 vCPU-hours."]}}